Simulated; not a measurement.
{"formula": "BaAu2Zn", "space_group": "R-3m", "property": "Mössbauer parameters", "of": {"nucleus": "197Au"}, "method": {"name": "r²SCAN", "program": "dft", "known_error": "Those of linear gold(I) were 11 to 38% too small, and those of square-planar gold(III) up to 1.9 mm/s off, most of all where the measured one is near zero."}, "notes": ["Spin–orbit coupling is left out, which can move the gradients at and beside Au. In our tests it moved some heavy elements' by next to nothing, and Bi's in Bi₂Se₃ by over half.", "The line was fitted to shifts from −1.47 to +2.45 mm/s, so one outside that range may be further off."], "structure": {"cell": {"a": 4.578, "c": 16.792}, "sites": [["Ba", "3a", 0, 0, 0], ["Au", "6c", 0, 0, 0.2026], ["Zn", "3b", 0, 0, 0.5]], "relaxed_in": "r²SCAN", "starting_structure": "a calculated one from the Alexandria database"}, "values": {"sites": {"Au": {"isomer_shift_mm_per_s": null, "quadrupole_splitting_mm_per_s": 2.45, "Vzz_1e21_V_per_m2": 23.1, "asymmetry": 0, "Vzz_axis": "along c"}}}, "ground_state": {"method": "r²SCAN", "program": "dft", "energy_above_hull_meV_per_atom": 46, "magnetic_order": "none"}, "notes_on_the_results": {"notes": ["The parameters are for atoms at rest. Velocities are for the γ ray of 77.3 keV. The splitting has the sign of eQVzz, for the ground level's tabulated quadrupole moment Q of +547 mb (Stone, IAEA, INDC(NDS)-0833, 2021).", "At Au the isomer shift comes out as +4.83 mm/s.", "By Löwdin's projections in the DFT code, Au's d orbitals hold 9.75 electrons, and dxy + dx²−y² − (dxz + dyz)/2 − dz² is −0.01, with z along the axis of Vzz. These counts move charge from anions to cations, so they compare only between sites with like neighbours, and to about 0.03 electron. A positive imbalance makes Vzz more positive, but uneven p orbitals, which aren't counted, often outweigh it.", "The isomer shift is against a source in Pt, from the density at the nucleus by a straight line that is fitted to the measured shifts of 12 sites. It misses those by nearly a fifth of their range, so the shift isn't given as a value."]}, "run_times": {"this_property": ["r²SCAN single point with electric field gradients (4 atoms, 12,348 k-points): 3.8 min on 4 vCPUs (Intel Xeon).", "r²SCAN single point with electric field gradients on a coarser k-mesh as a check (4 atoms, 5,324 k-points): 38 s on 4 vCPUs (Intel Xeon).", "r²SCAN single point (4 atoms, 2,646 k-points): 26 s on 4 vCPUs (AMD EPYC).", "Together these used 20 vCPU-minutes."]}}